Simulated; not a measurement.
{"formula": "MgZnTe2", "space_group": "I-42d", "property": "point defect", "of": {"defect": "Sm on Zn's site"}, "method": {"name": "HSE06 supercell at one k-point, with the atoms held where r²SCAN+rVV10 left them after a search in PBEsol, and corrected for its size, with the 4f electrons of Sm held in the core, as many as Sm³⁺ has", "program": "VASP 6.6.1, with our DFT code for the band gap and the permittivities, and pydefect 0.10.1 for the correction", "known_error": "This sort of defect wasn't checked systematically, but donors' levels deeper than 0.1 eV were 0.3 eV from measured ones on average, and anion vacancies' 0.5 eV; any level at which the 4f shell of Sm gains or loses an electron is missing, and so is any charge that needs one."}, "notes": ["Charges from +1 to −3 were calculated, in a supercell of 48 atoms whose images lie 11.7 Å apart. There, at one mean-value k-point, away from Γ, VASP relaxed 15 defect structures with PBEsol, and then, with r²SCAN+rVV10, the best at each charge that the defect held. A relaxation stops, often at its first step in the second functional, once it is predicted to gain under 4 meV more in the first or 8 meV in the second, and that gain is counted. One that runs out of steps may have up to 50 meV left. The size correction (after Kumagai and Oba) uses a static permittivity of 8.6 to 8.7 by axis.", "The 4f electrons of Sm are held in the core, so any band edge, level or trapping that they would bring is left out.", "Only the nearest neighbours are listed, so longer bonds may be left out.", "The remaining notes are on the crystal's structure and ground state.", "The gap in r²SCAN+rVV10 is typically 20 to 30% too narrow, by our tests.", "With spin–orbit coupling a gap in r²SCAN+rVV10 is usually too narrow, so it needn't be nearer the real one than the gap without."], "caution": "Some of these results are doubtful; see the notes after them.", "structure": {"cell": {"a": 6.289, "c": 12.42}, "sites": [["Mg", "4a", 0, 0, 0], ["Zn", "4b", 0, 0, 0.5], ["Te", "8d", 0.2686, 0.25, 0.125]], "relaxed_in": "r²SCAN+rVV10", "starting_structure": "a calculated one from the Alexandria database"}, "values": {"host_band_gap_eV": 2.79, "stable_charges": [1, 0], "further_charges_may_be_stable": true, "transition_levels": [{"charges": "+1/0", "above_valence_band_eV": null, "below_conduction_band_eV": null}]}, "ground_state": {"method": "r²SCAN+rVV10", "program": "our DFT code", "energy_above_hull_meV_per_atom": 16, "magnetic_order": "none"}, "notes_on_the_results": {"notes": ["VASP then ran HSE06 on four of the defect's structures and on the perfect cell, with the atoms held. Those are the states that were stable in r²SCAN or might become so, and the hybrid hasn't tested any other charge. The valence-band top is the perfect cell's highest level, moved by r²SCAN's step from its k-point to the true top, and the gap of 2.8 eV is HSE06's by our DFT code. These values leave out spin–orbit coupling, which narrows the ground state's gap by 0.26 eV.", "As the Fermi level rises through the gap, the defect's charge goes from +1 to 0. (+1/0) isn't settled: at a charge of 0, the study in r²SCAN, with self-interaction taken out, traps its electron, and the hybrid binds it less than that study does, and by under 0.6 eV if at all, on a structure from that study. Whatever that state's energy, the charges +1 and −1 cross 2.67 eV above the valence-band top and 0.12 eV below the conduction-band bottom, so the donor level is at least that deep. It isn't known whether the defect can turn negative.", "Counting from the valence-band top, the study from r²SCAN+rVV10's energies, in the same gap, has (+1/0) at 2.25 eV. That study's energy at a charge of 0 isn't plain r²SCAN's, whose self-interaction tends to spread a carrier. The trapped electron's energy is taken from its orbital, as calculated in the same structure without that carrier.", "At a charge of +1, it has 4 Te at 2.97 Å, where Zn had 4 Te at 2.65 Å.", "With self-interaction taken out, the study in r²SCAN traps an electron 0.54 eV from the conduction-band bottom, at a charge of 0. Methods can differ by half an eV or more on such a carrier, even on one structure.", "These further numbers aren't settled. A state at a charge of 0 isn't counted, since a carrier is bound less than in r²SCAN with its self-interaction taken out. If it is counted, then by HSE06's own states, at +1, 0 and −1, (+1/0) lies 0.27 eV below the conduction-band bottom.", "No starting structure put a second electron into the first one's distortion, so a state with two may lie lower than any here, which would deepen its level or add one.", "HSE06 often makes so wide a gap too narrow, by a few tenths of an eV or, in the widest, by over 2 eV, so levels may lie further from one edge or both than is given, and one just inside the true gap may be missed."]}, "run_times": {"this_property": ["Our DFT code, r²SCAN single point, 2 runs (8 atoms): 8 s (36 k-points) and 10 s (147 k-points) on 4 vCPUs (AMD EPYC).", "Our DFT code, r²SCAN single point with band energies, 3 runs (8 atoms): from 8 s (36 k-points, bands at 3 k-points) to 14 s (36 k-points, bands at 39 k-points) on 4 vCPUs (AMD EPYC), summing to 34 s.", "Our DFT code, HSE06 single point with band energies (8 atoms, 75 k-points, bands at 3 k-points): 77 s on 16 vCPUs (AMD EPYC).", "Our DFT code, r²SCAN DFPT Γ-point phonons, permittivity and Born charges with their ground state (8 atoms, 75 k-points, further k-points of its own for the field's response): 46 s on 16 vCPUs (AMD EPYC).", "pydefect, finite-size charge corrections, 24 runs: 2 to 3 s each on 4 vCPUs, summing to 55 s.", "Its runs, timed or not, include those on the perfect crystal, and the semilocal search for the defect's structures."]}}